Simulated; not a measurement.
{"formula": "MnVF5·2H2O", "space_group": "Imma", "property": "magnetic ordering temperature, exchange couplings and magnons", "method": {"name": "r²SCAN+U (U = 1.7 eV on Mn and 1 eV on V) fit to collinear orders' energies, with a classical Monte Carlo", "program": "The DFT code and UppASD 6.0.2", "known_error": "On oxides and fluorides with a U it was mostly too low, and came within a quarter of the measured ordering temperature for 7 of 9 in our first test but only 1 of 11 in a second, where it gave 0.1 to 2 times the measured one, and it was far too high for a ferromagnetic iodide."}, "notes": ["These values belong to the calculated collinear order, which may well not be the real one, and another order would have others.", "The couplings are from the energies of collinear orders, with the relaxed crystal held. 14 runs were made, in cells of up to 52 atoms. The k-meshes have 18 to 45 points.", "The Curie–Weiss temperature is much rougher than an ordering temperature, and can have the wrong sign where couplings compete.", "A coupling's neighbours are the number of such pairs that an atom of its first site has, on average.", "With a U the couplings and magnons may still be too strong. Classical spins order too low, which can hide that in the temperature.", "The remaining notes are on the crystal's structure and ground state.", "In our tests on five chlorides and bromides, the gap in r²SCAN with a U was up to 1.5 eV too narrow. We have tested no fluoride, whose gap may be several eV too narrow.", "r²SCAN+U can choose the wrong magnetic order, or give one to a crystal that really has none."], "caution": "The crystal's structure or ground state is in some doubt; see the notes after the results.", "structure": {"cell": {"a": 7.666, "b": 10.916, "c": 6.574}, "sites": [["Mn", "4a", 0, 0, 0], ["V", "4c", 0.25, 0.25, 0.25], ["O", "8h", 0, 0.0695, 0.6946], ["H", "16j", 0.1011, 0.0917, 0.6135], ["F", "4e", 0, 0.25, 0.3292], ["F", "16j", 0.2103, 0.1248, 0.0497]], "relaxed_in": "r²SCAN+U (U = 1.7 eV on Mn and 1 eV on V)", "starting_structure": "a calculated one from the Materials Project"}, "values": {"neel_temperature_K": null, "mean_field_temperature_K": null, "curie_weiss_temperature_K": -9.7, "model_keeps_the_order": true, "magnon_bandwidth_meV": null, "mean_spins_with_what_they_induce_μB": {"Mn": 5.0, "V": 2.0}, "chief_couplings": [{"pair": "Mn–V", "distance_Å": 3.72, "neighbours": 4, "spins": "half opposed", "J_meV": -0.4}, {"pair": "V–V", "distance_Å": 3.83, "neighbours": 2, "spins": "opposed", "J_meV": -3.92}, {"pair": "Mn–Mn", "distance_Å": 5.05, "neighbours": 4, "spins": "opposed", "J_meV": -0.08}, {"pair": "Mn–Mn", "distance_Å": 5.46, "neighbours": 2, "spins": "opposed", "J_meV": -0.04}]}, "ground_state": {"method": "r²SCAN+U", "program": "dft", "energy_above_hull_meV_per_atom": 0, "magnetic_order": "antiferromagnetic", "kind_of_order_is_decided_in_this_method": false}, "notes_on_the_results": {"notes": ["They are fitted to E = −Σ J e·e over pairs of unit vectors, so a positive J favours parallel spins. There are 7 couplings, out to 6.6 Å, which take in those of longer bonds. Of the couplings, 3 are too small to tell from none, and taken as none. The fit misses the energies by 0.02 meV per spin, where those energies span 4.9 meV per spin.", "All of one atom's couplings add up to: Mn +0.39, V +7.83 meV. In such a sum each counts as positive where it favours this order. In the model, parallel spins lie 4.9 meV per spin above this order, with the structure held.", "In the model this order is stable against every small turn, so no spiral, canting or other order lies lower.", "In a classical Monte Carlo (UppASD) it is disordered even at a twenty-fifth of the 30 K of mean field, so no ordering temperature or magnons are given.", "With the same couplings, quantum spins that all had one S would have mean-field and Curie–Weiss temperatures (S + 1)/S times as large as these classical ones. But the model's moments differ in size, and if the real spins do too, no such factor holds.", "The remaining notes are on the crystal's structure and ground state.", "The magnetic order is undecided, since the lowest states are too close to rank with confidence.", "The gap depends on the order: in r²SCAN+U and on the same k-points, another state, with a net moment of 5.0 μB per formula unit, has a gap that is 0.05 eV narrower."]}, "run_times": {"this_property": ["r²SCAN+U single point, 12 runs (spin-polarised): from 13 s (26 atoms, 45 k-points) to 46 s (52 atoms, 24 k-points) on 16 vCPUs (AMD EPYC), summing to 5.1 min.", "r²SCAN+U single point, 2 runs (26 atoms, 45 k-points, spin-polarised): 29 to 30 s each on 4 vCPUs (AMD EPYC).", "UppASD, classical Heisenberg Monte Carlo temperature scan with the model's ground state and spin waves (4 spins and 16 couplings per cell, supercells of some thousands of spins): 9 s on 16 vCPUs (AMD EPYC).", "Together these used 88 vCPU-minutes."]}}